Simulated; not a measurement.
{"formula": "Pb3(AsO4)Br3", "space_group": "R3m", "property": "spin–orbit splittings at the band edges", "method": {"name": "r²SCAN with spin–orbit coupling", "program": "dft", "known_error": "In our tests on 11 semiconductors with no atom heavier than tellurium, r²SCAN's split-off energies were typically 5% under the measured ones (in Carrier and Wei, arXiv:cond-mat/0403409), while its gaps are usually too narrow, and its spin splittings have had only one test against measurement (Sakano et al., arXiv:1205.3005)."}, "notes": ["The bands, and so the gap, were made self-consistent with spin–orbit coupling, with no atom moved.", "The ground state's gap with the coupling is from another run, whose band edges were sought in another way.", "Coordinates of k are in the reciprocal axes of the conventional cell.", "The remaining notes are on the crystal's structure and ground state.", "The gap in r²SCAN+rVV10 is typically 20 to 30% too narrow, by our tests.", "With spin–orbit coupling a gap in r²SCAN+rVV10 is usually too narrow, so it needn't be nearer the real one than the gap without."], "structure": {"cell": {"a": 14.531, "c": 4.674}, "sites": [["Pb", "9b", 0.1004, 0.8996, 0], ["As", "3a", 0, 0, 0.4568], ["O", "3a", 0, 0, 0.0863], ["O", "9b", 0.065, 0.935, 0.5401], ["Br", "9b", 0.1984, 0.8016, 0.5953]], "relaxed_in": "r²SCAN+rVV10", "starting_structure": "a calculated one, made by putting other elements into a structure from the Materials Project or the Crystallography Open Database and relaxing it with the learned potential PET-OMat"}, "values": {"r²SCAN_gap_without_the_coupling_eV": 3.99, "r²SCAN_gap_with_the_coupling_eV": 3.27, "valence_top_at": "near k = (0, 0.28, 0.47)", "conduction_bottom_at": "near k = (0, 0.22, 0.34)", "valence_spin_splitting_meV": 57, "conduction_spin_splitting_meV": 110}, "ground_state": {"method": "r²SCAN+rVV10", "program": "dft", "energy_above_hull_meV_per_atom": 37, "magnetic_order": "none"}, "notes_on_the_results": {"notes": ["Without the coupling, neither edge is a threefold level that lies clear of the other bands, so no split-off energy is given.", "Spins at the valence edge: the band's two branches lie 57 meV apart. The edge is a valley away from the k-points at which time reversal makes them meet, so it has no linear coefficient. Of such points the band comes nearest to the edge at the zone-boundary point k = (0.5, 0, 0.5), 41 meV lower, near which its branches part by 2αk, with α of 0.54 eV Å along [0 1 0], 0.12 along [2 1 1], and next to nothing at right angles to both.", "Spins at the conduction edge: the band's two branches lie 112 meV apart. The edge is a valley away from the k-points at which time reversal makes them meet, so it has no linear coefficient. Of such points the band comes nearest to the edge at the zone-boundary point k = (0.5, 0, 0.5), 195 meV higher, near which its branches part by 2αk, with α of 0.69 eV Å along [0 1 0], 0.55 roughly along [2 1 2], and next to nothing at right angles to both."]}, "run_times": {"this_property": ["r²SCAN single point, 2 runs (11 atoms): 6 s (45 k-points) and 12 s (160 k-points) on 4 vCPUs.", "r²SCAN single point with band energies, 3 runs (11 atoms, 45 k-points): from 12 s (bands at 34 k-points) to 13 s (bands at 56 k-points) on 4 vCPUs (AMD EPYC), summing to 38 s.", "r²SCAN+SOC single point with band energies (11 atoms, 45 k-points, with a search for the band edges over many further k-points): 17 s on 16 vCPUs (AMD EPYC).", "Together these used 8.3 vCPU-minutes."]}}